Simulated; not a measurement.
{"formula": "Sc2Rh2Ga3Ge", "space_group": "Cm", "property": "Bader charges", "method": {"name": "r²SCAN, with Bader's analysis of the density", "program": "our DFT code", "known_error": "In our tests on over 100 crystals, our DFT code's and VASP's mean charges of an element differed by 0.01 e in the median, and by about 0.3 e at most, in perchlorates, where our DFT code's match a calculation with all the electrons."}, "notes": ["Sites are numbered by element in the order of the structure's list, and are given only where an element's atoms differ by 0.05 e or more.", "A Bader charge is not an oxidation state: in a salt it's usually smaller, and in an alloy it also counts how the atoms share the space.", "Our own script averages the atoms' charges, and gives any maximum of the density on a bond between two like atoms of a non-metal or metalloid to those atoms.", "Electrons between the atoms, as in an electride, count as an atom's unless the density has a maximum there."], "values": {"mean_charges_e": {"Sc": 1.6, "Rh": -1.26, "Ga": -0.09, "Ge": -0.4}, "charges_of_unlike_sites_e": {"Rh1": -1.23, "Rh2": -1.3, "Ga1": -0.14, "Ga2": -0.04, "Ga3": -0.09}, "mean_basin_volumes_Å3": {"Sc": 11.3, "Rh": 20.8, "Ga": 16.4, "Ge": 18.2}}, "structure": {"cell": {"a": 9.76, "b": 4.198, "c": 6.423, "beta": 90.44}, "sites": [["Sc", "2a", 0, 0, 0], ["Sc", "2a", 0.1639, 0, 0.5018], ["Rh", "2a", 0.2835, 0, 0.9906], ["Rh", "2a", 0.8804, 0, 0.5026], ["Ga", "2a", 0.4493, 0, 0.296], ["Ga", "2a", 0.4546, 0, 0.6967], ["Ga", "2a", 0.7138, 0, 0.1996], ["Ge", "2a", 0.7137, 0, 0.7972]], "relaxed_in": "r²SCAN", "starting_structure": "a calculated one from the Open Quantum Materials Database"}, "ground_state": {"method": "r²SCAN", "program": "our DFT code", "energy_above_hull_meV_per_atom": 40, "magnetic_order": "none"}, "run_times": {"this_property": ["Our DFT code, r²SCAN single point with Bader charges (8 atoms, 750 k-points): 26 s on 16 vCPUs (AMD EPYC)."]}}